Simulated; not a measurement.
{"material": "amorphous C₆₁H₃₉ at 1.629 g/cm³", "family": "covalent amorphous films", "design": {"base": "C", "second": "H", "second_percent": 39, "third": null, "third_percent": 0, "fourth": null, "fourth_percent": 0, "packing": 64}, "nominal_atomic_percent": {"C": 61.0, "H": 39.0}, "method": "Learned potentials (NEPs) cooled 6 melts of about 138 atoms (starting temperature 4000 K) at 8.8 to 140 K/ps, at the design's density. Of several coolings of each, the amorphous one of lowest energy was annealed by the learned potential PET-MAD. The amorphous ones were 6 from NEP89. r²SCAN+rVV10 then relaxed each glass's atoms at 0 K. Springs hindered gas molecules from forming while it was hot, and where there is Si they also hinder any O from bonding to C or H. The density is an input. So fast a quench leaves far more dangling bonds than a real film has, and the composition may really crystallise or unmix. VASP then calculated the cells in r²SCAN+rVV10 at one k-point, without spin. A cell counts as relaxed if no force is over 0.15 eV/Å. A learned potential proposes how the ions follow a strain or a field, and directions in which it slides are pinned. That can leave one cell's modulus a fifth too high. The moduli are Voigt's averages, an upper bound. Neighbours are counted within 0.4 Å of the sum of their covalent radii but not across four-membered rings, and their means are over the atoms other than hydrogen. The mean bond length averages each kind of bond's median, and leaves out bonds to hydrogen. The formation energy is from the elements' crystals and molecules, whose runs had their own cutoff and k-meshes, with no correction. The electrons' responses are plain r²SCAN's. The spectrum is of independent electrons on a finer mesh, with the empty bands raised by HSE06's shift. The index is at 633 nm, from ε∞ in a finite field, with that spectrum's dispersion. A defect's absorption can pull a cell's index below √ε∞.", "check_against_measurements": {"summary": "Against measurements on deposited films, at their measured densities, this method's mean error, and its root-mean-square error in a change, were: Young's modulus 15% high and 31% (9 cases, and 4 with no value); index 31% high and 76% (10 cases, and 7 with no value); dielectric constant κ 4% low and 23% (13 cases, and 1 with no value). Over amorphous materials of all sorts, they were 1% high and 2% for 50 bond lengths, and 1% high and 13% for 53 coordination numbers. The index did no better than predicting no change. No formation energy or thermal conductivity was compared.", "properties": {"Young's modulus": {"bar": "missed, with an error in a change of 31%, against a bar of 22% and 143% for predicting no change", "least_change_taken_as_resolved": "37%"}, "dielectric constant κ": {"bar": "missed, with an error in a change of 23%, against a bar of 15% and 40% for predicting no change", "least_change_taken_as_resolved": "27%"}, "mean bond length": {"bar": "missed, with an error in a change of 2.7% among films, against a bar of 2% and 22% for predicting no change", "least_change_taken_as_resolved": "4%"}, "mean coordination number": {"bar": "missed, with an error in a change of 13% (15% among films), against a bar of 10% and 69% for predicting no change", "least_change_taken_as_resolved": "17%"}}, "failed": {"refractive index": "an error in a change of 76%, against a bar of 3.5% and 18% for predicting no change"}}, "caution": "Some of these results are doubtful; see the notes after them.", "density_g_per_cm3": {"mean": 1.629, "standard_error": 0.0, "cells": 5}, "youngs_modulus_gpa": {"mean": 77.107, "standard_error": 9.496, "cells": 5}, "mean_coordination": {"mean": 3.242, "standard_error": 0.016, "cells": 5}, "mean_bond_length_angstrom": {"mean": 1.436, "standard_error": 0.006, "cells": 5}, "formation_energy_ev_per_atom": {"mean": 0.145, "standard_error": 0.009, "cells": 5}, "pressure_gpa": {"mean": 2.514, "standard_error": 0.674, "cells": 5}, "reuss_lower_bound_on_youngs_modulus_gpa": 48.884, "neighbours": {"C": {"C": {"number": 2.602, "median_distance_angstrom": 1.436}, "H": {"number": 0.64, "median_distance_angstrom": 1.09}}, "H": {"C": {"number": 1.0, "median_distance_angstrom": 1.09}}}, "notes_on_the_results": {"remarks": ["At this density 1 of the 6 melts ended with a large hole, or with no network that runs through the cell in all three directions, and is left out.", "Cell 1 gave no response to a field. Its gap in r²SCAN is under 0.25 eV, which is too narrow for a finite field.", "Cell 2 gave no response to a field. Its ε∞ was very uneven or far too large, as a level in the gap can make it, and is left out.", "Cell 3 gave no response to a field. The electrons didn't reach self-consistency.", "Cell 4 gave no response to a field. Its ε∞ was very uneven or far too large, as a level in the gap can make it, and is left out.", "The cells together hold free molecules, which a real film might lose: 1 C4H8, 1 CH4.", "HSE06's highest filled and lowest empty levels at Γ, which may be a defect's, lie 0.35, 0.77, 0.69, 0.25 eV apart in the cells. It puts the six levels on each side of the gap 0.54 eV further apart, on average, than r²SCAN does."]}, "run_times": ["melt and quenches on learned NEPs in LAMMPS, and an anneal on PET-MAD-S 1.6, 6 runs (138 to 139 atoms): 6,559 to 9,698 s each on 4 vCPUs (AMD EPYC, Intel Xeon).", "r²SCAN+rVV10 relaxation in VASP, 5 runs (138 to 139 atoms): 298 to 2,368 s each on 16 vCPUs (AMD EPYC, Intel Xeon).", "r²SCAN response to a field in VASP, with no result, 2 runs: 115 to 4,505 s each on 16 vCPUs (AMD EPYC, Intel Xeon).", "r²SCAN+rVV10 elastic constants in VASP, 5 runs (138 to 139 atoms): 799 to 1,213 s each on 16 vCPUs (AMD EPYC, Intel Xeon).", "HSE06 levels in VASP, 4 runs (138 to 139 atoms): 64 to 810 s each on 16 vCPUs (AMD EPYC, Intel Xeon).", "r²SCAN optical spectrum in VASP, 4 runs (138 to 139 atoms): 229 to 710 s each on 16 vCPUs (AMD EPYC, Intel Xeon).", "r²SCAN response to a field in VASP, 2 runs (139 atoms): 1,543 to 2,872 s each on 16 vCPUs (AMD EPYC, Intel Xeon).", "r²SCAN+rVV10 force constants in VASP, 2 runs (139 atoms): 677 to 695 s each on 16 vCPUs (AMD EPYC)."]}